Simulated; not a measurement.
{"formula": "AgGaSe2", "space_group": "I-42d", "property": "point defect", "of": {"defect": "N on Se's site"}, "method": {"name": "HSE06 supercell at one k-point, with the atoms held where r²SCAN+rVV10 left them after a search in PBEsol, and corrected for its size", "program": "VASP 6.6.1, with our DFT code for the band gap and the permittivities, and pydefect 0.10.1 for the correction"}, "notes": ["Only the nearest neighbours are listed, so longer bonds may be left out.", "The remaining notes are on the crystal's structure and ground state.", "r²SCAN+rVV10 puts Cu's and Ag's filled d levels too high, so such a compound's gap is typically 0.6 to 1.1 eV too narrow, and can close."], "caution": "Some of these results are doubtful; see the notes after them.", "structure": {"cell": {"a": 5.989, "c": 10.916}, "sites": [["Ag", "4a", 0, 0, 0], ["Ga", "4b", 0, 0, 0.5], ["Se", "8d", 0.2813, 0.25, 0.125]], "relaxed_in": "r²SCAN+rVV10", "starting_structure": "a calculated one from the Open Quantum Materials Database"}, "values": {"host_band_gap_eV": 1.44, "stable_charges": [0, -1], "transition_levels": [{"charges": "0/-1", "above_valence_band_eV": 0.13, "below_conduction_band_eV": 1.31}]}, "ground_state": {"method": "r²SCAN+rVV10", "program": "our DFT code", "energy_above_hull_meV_per_atom": 0, "magnetic_order": "none"}, "notes_on_the_results": {"notes": ["Charges from +1 to −1 were calculated, in a supercell of 48 atoms whose images lie 10.9 Å apart. There, at one mean-value k-point, away from Γ, VASP relaxed eight defect structures with PBEsol, and then, with r²SCAN+rVV10, the best at each charge that the defect held. A relaxation stops, often at its first step in the second functional, once it is predicted to gain under 4 meV more in the first or 8 meV in the second, and that gain is counted. One that runs out of steps may have up to 50 meV left. The size correction (after Kumagai and Oba) uses a static permittivity of 10.4. Of two sites it is on the one that is lowest at a charge of −1, by 0.00 eV in PBEsol. Its other charges were started only there, and on another site its levels may differ.", "VASP then ran HSE06 on three of the defect's structures and on the perfect cell, with the atoms held. Those are the states that were stable in r²SCAN or might become so, and the hybrid hasn't tested any other charge. The valence-band top is the perfect cell's highest level, moved by r²SCAN's step from its k-point to the true top, and the gap of 1.4 eV is HSE06's by our DFT code.", "As the Fermi level rises through the gap, the defect's charge goes from 0 to −1. (0/−1) lies 0.13 eV above the valence-band top and 1.31 eV below the conduction-band bottom. No positive state was found to be stable in the gap (though the crossing (+1/0) lies only 0.31 eV inside the valence band).", "Counting from the valence-band top, the study from r²SCAN+rVV10's energies, in the same gap, has (0/−1) at 0.31 eV. Not all of that study's levels are settled.", "At a charge of −1, it has 2 Ga at 1.88 Å and 2 Ag at 2.24 Å, where Se had 2 Ga at 2.41 Å and 2 Ag at 2.63 Å, and lies 0.3 Å off the site. At a charge of 0, with one unpaired electron and 33% of the atoms' spin on one N, it has 2 Ga at 1.90 Å and 2 Ag at 2.22 Å, where Se had 2 Ga at 2.41 Å and 2 Ag at 2.63 Å, and lies 0.3 Å off the site.", "The remaining notes are on the crystal's structure and ground state.", "The crystal's relaxation began in space group Cc with 8 atoms in the primitive cell, and ended within 0.03 Å of the higher symmetry of space group I-42d.", "An estimate puts this formula's other structure higher. It rests on a stored DFT result in our DFT code's r²SCAN+rVV10."], "on_the_method": {"known_error": "Only two deep acceptors' levels were checked, which were 0.06 and 0.13 eV deeper than measured."}}, "run_times": {"this_property": ["Our DFT code, r²SCAN single point, 2 runs (8 atoms): 10 s (60 k-points) and 26 s (200 k-points) on 4 vCPUs (AMD EPYC).", "Our DFT code, r²SCAN single point with band energies (8 atoms, 120 k-points, bands at 172 k-points): 15 s on 16 vCPUs (AMD EPYC).", "Our DFT code, r²SCAN single point with band energies, 2 runs (8 atoms): 17 s (5×5×5 k-mesh, bands at 4 k-points) and 19 s (120 k-points, bands at 5 k-points) on 4 vCPUs (AMD EPYC).", "Our DFT code, HSE06 single point with band energies (8 atoms, 75 k-points, bands at 3 k-points): 1.8 min on 16 vCPUs (AMD EPYC).", "Our DFT code, r²SCAN DFPT Γ-point phonons, permittivity and Born charges with their ground state (8 atoms, 120 k-points, further k-points of its own for the field's response): 1.8 min on 16 vCPUs (AMD EPYC).", "pydefect, finite-size charge corrections, 14 runs: 2 to 3 s each on 4 vCPUs, summing to 31 s.", "Its runs, timed or not, include those on the perfect crystal, and the semilocal search for the defect's structures."]}}